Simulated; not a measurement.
{"formula": "Fe4Ni7Rh", "space_group": "P-1", "property": "magnetic moments under pressure", "method": {"name": "r²SCAN, from cells of slightly less and more volume with the shape and atoms relaxed, at 0 K", "program": "dft", "known_error": "In our tests of r²SCAN on three strongly magnetic metals, the net moment's fall with pressure was within 12% of the measured one in two of them, but three times too small in YFe₂, and in 29 crystals whose d ln m/d ln V was 1 or more, another meta-GGA found no magnetic order in half, and typically differed by a factor of two in the rest."}, "notes": ["The remaining notes are on the crystal's structure and ground state.", "r²SCAN puts the magnetic metals Cr, Fe and Co too low in energy beside many of their compounds, so one that has been made can seem unstable, most of all where that element is among its competing phases.", "r²SCAN can give a metal moments that are too large, or that the real one lacks, and can choose the wrong order."], "values": {"log_moment_slope_with_log_volume": 0.62, "hydrostatic_bulk_modulus_GPa": 199}, "structure": {"cell": {"a": 5.042, "b": 5.62, "c": 5.676, "alpha": 95.87, "beta": 116.74, "gamma": 102.89}, "sites": [["Fe", "2i", 0.0122, 0.3224, 0.3493], ["Fe", "2i", 0.2632, 0.6695, 0.1819], ["Ni", "1a", 0, 0, 0], ["Ni", "2i", 0.2443, 0.3409, 0.8378], ["Ni", "2i", 0.2464, 0.998, 0.4919], ["Ni", "2i", 0.4974, 0.6639, 0.6669], ["Rh", "1d", 0.5, 0, 0]], "relaxed_in": "r²SCAN", "starting_structure": "a calculated one from the Alexandria database"}, "ground_state": {"method": "r²SCAN", "program": "dft", "energy_above_hull_meV_per_atom": 65, "magnetic_order": "ferromagnetic"}, "notes_on_the_results": {"notes": ["With 2% less and more volume (steps of 0.02 in ln V), and the shape and atoms relaxed, in the same magnetic order, the pressure changes by +4.17 and −3.79 GPa, which is a bulk modulus of 199 GPa. Each 1% of volume changes a by 0.31%, b by 0.32% and c by 0.39%, and the angles too.", "The integral of the spin density's size, which is 1.69 μB per atom, changes by −1.25% when squeezed and by +1.24% when stretched, so d ln m/d ln V is 0.62. The net moment changes by −0.196 and +0.194 μB per formula unit."]}, "run_times": {"this_property": ["r²SCAN relaxation in a fixed cell, 11 runs (12 atoms, 720 k-points, spin-polarised): from 88 s (1 step) to 5.3 min (3 steps) on 16 vCPUs (Intel Xeon), summing to 36 min."]}}